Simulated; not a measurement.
{"formula": "NaBH4", "space_group": "P4_2/nmc", "property": "point defect", "of": {"defect": "interstitial Cu"}, "method": {"name": "HSE06 supercell at one k-point, with the atoms held where r²SCAN left them after a search in PBEsol, and corrected for its size", "program": "VASP 6.6.1, with our DFT code for the band gap and the permittivities, and pydefect 0.10.1 for the correction", "known_error": "Twelve levels of V to Ni in five semiconductors, none an oxide or halide, lay 0.2 eV too near the valence band on average and up to 0.75."}, "notes": ["Charges from +3 to −1 were calculated, in a supercell of 96 atoms whose images lie 10.4 Å apart. There, at one mean-value k-point, away from Γ, VASP relaxed twelve defect structures with PBEsol, and then, with r²SCAN, the best at each charge that the defect held. A relaxation stops, often at its first step in the second functional, once it is predicted to gain under 4 meV more in the first or 8 meV in the second, and that gain is counted. One that runs out of steps may have up to 50 meV left. The size correction (after Kumagai and Oba) uses a static permittivity of 4.9 to 7.6 by axis.", "VASP then ran HSE06 on five of the defect's structures and on the perfect cell, with the atoms held. Those are the states that were stable in r²SCAN or might become so, with any other spin that lay lowest in PBEsol but that neither of the two could hold, and the hybrid hasn't tested any other charge. The valence-band top is the perfect cell's highest level, moved by r²SCAN's step from its k-point to the true top, and the gap of 7.6 eV is HSE06's by our DFT code.", "Where Cu has a partly filled d or f shell, its levels are less sure, since its structures and spins come from semilocal functionals, and a hybrid too can misplace such a shell.", "No charge more positive than +3 was calculated, though it may reach one, so a level may be missing. Each charge's spin was chosen at a k-point that splits degenerate levels, and in PBEsol unless another came close there, so a higher one may be the true one. Only its likeliest places were calculated, so a lower one may have been missed. Only the nearest neighbours are listed, so longer bonds may be left out.", "The remaining notes are on the crystal's structure and ground state.", "The gap in r²SCAN is typically 20 to 30% too narrow, by our tests."], "caution": "Some of these results are doubtful; see the notes after them.", "structure": {"origin_choice": 2, "cell": {"a": 4.294, "c": 5.802}, "sites": [["Na", "2a", 0.75, 0.25, 0.75], ["B", "2b", 0.75, 0.25, 0.25], ["H", "8g", 0.25, 0.5175, 0.6295]], "relaxed_in": "r²SCAN", "starting_structure": "a calculated one from the Materials Project"}, "values": {"host_band_gap_eV": 7.62, "stable_charges": [3, 1, -1], "further_charges_may_be_stable": true, "transition_levels": [{"charges": "+3/+1", "above_valence_band_eV": 0.88, "below_conduction_band_eV": 6.74}, {"charges": "+1/-1", "above_valence_band_eV": 6.08, "below_conduction_band_eV": 1.53}]}, "ground_state": {"method": "r²SCAN", "program": "our DFT code", "energy_above_hull_meV_per_atom": 0, "magnetic_order": "none"}, "notes_on_the_results": {"notes": ["As the Fermi level rises through the gap, the defect's charge goes from +3 to +1, then −1. (+3/+1) lies 0.88 eV above the valence-band top and 6.74 eV below the conduction-band bottom. It takes more than one electron at once, but there the charge +2 lies 0.00 eV higher, so near that a negative U isn't shown. (+1/−1) lies 6.08 eV above the valence-band top and 1.53 eV below the conduction-band bottom. It takes more than one electron at once (negative U), and there the charge 0 lies 0.20 eV higher.", "Counting from the valence-band top, the study from r²SCAN's energies, in the same gap, has (+3/+2) at 0.74 eV; (+2/+1) at 0.94 eV; (+1/−1) at 6.04 eV.", "At a charge of +1, it has 5 H at 1.68 to 1.86 Å, and 4 H atoms have moved 0.8 to 1.0 Å off their sites. At a charge of −1, it has 3 H at 2.14 to 2.46 Å, and 4 H atoms have moved 0.7 to 0.8 Å away from it. At a charge of +3, it has 6 H at 1.70 to 2.07 Å, and 3 H atoms have moved 1.7 to 2.2 Å off their sites.", "In the study in r²SCAN, the last hole at a charge of +3 is bound hardly more deeply, if at all, than one that traps itself in the perfect crystal, which gains 1.46 eV with its self-interaction avoided. So it may belong or pass to the host, and that charge may not be stable. HSE06 often makes so wide a gap too narrow, by a few tenths of an eV or, in the widest, by over 2 eV, so levels may lie further from one edge or both than is given, and one just inside the true gap may be missed."]}, "run_times": {"this_property": ["Our DFT code, r²SCAN single point, 2 runs (12 atoms): 5 s (96 k-points) and 5 s (360 k-points) on 4 vCPUs (Intel Xeon).", "Our DFT code, HSE06 single point with band energies (12 atoms, 54 k-points, bands at 4 k-points): 10 s on 16 vCPUs (AMD EPYC).", "Our DFT code, r²SCAN single point with band energies (12 atoms, 245 k-points, bands at 4 k-points): 4 s on 4 vCPUs (AMD EPYC).", "Our DFT code, r²SCAN DFPT Γ-point phonons, permittivity and Born charges with their ground state (12 atoms, 96 k-points, further k-points of its own for the field's response): 17 s on 4 vCPUs (Intel Xeon Platinum 8488C).", "pydefect, finite-size charge corrections, 19 runs: 2 to 3 s each on 4 vCPUs, summing to 43 s.", "Its runs, timed or not, include those on the perfect crystal, and the semilocal search for the defect's structures."]}}